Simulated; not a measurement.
{"formula": "Cr3SeI6Br", "space_group": "P3m1", "property": "refractive index and optical absorption", "method": {"name": "r²SCAN+U+rVV10 by independent particles, moved to HSE06's gap, without excitons, local fields, phonons or spin–orbit coupling", "program": "dft", "known_error": "We have no test on magnets, and in our tests on 54 other crystals with direct gaps over 1.2 eV, it missed the refractive index measured below the gap by 3% on average."}, "notes": ["In a magnet one shift for all transitions is crude, and those within an ion's own shell, which colour many such crystals, are missing. Local fields would lower the index and the absorption most for light polarised perpendicular to its layers. In our tests on four layered semiconductors, that index less the one within the layers was 0.2 to 0.6 too high, so a large birefringence may be half the real one, and a small one many times too small or of the wrong sign. If p, d or f levels of I form a band edge, spin–orbit coupling mixes them, which can brighten a weak or forbidden transition, though not one that parity forbids, and can shrink the spread between polarisations.", "Spin–orbit coupling, which is left out, narrows the band gap by an estimated 0.27 eV, and may move the onsets by as much.", "The onsets share the error of HSE06's gap. In our tests on 44 magnetic insulators of 3d metals, HSE06 missed the measured gap, mostly an edge of absorption, by 0.7 eV on average, and was usually too wide.", "The remaining notes are on the crystal's structure and ground state.", "In our tests on five chlorides and bromides, the gap in r²SCAN with a U was up to 1.5 eV too narrow.", "With spin–orbit coupling a gap in r²SCAN+U+rVV10 is usually too narrow, so it needn't be nearer the real one than the gap without.", "r²SCAN+U+rVV10 can choose the wrong magnetic order, or give one to a crystal that really has none."], "caution": "The crystal's structure or ground state is in some doubt; see the notes after the results.", "structure": {"cell": {"a": 7.745, "c": 6.482}, "sites": [["Cr", "3d", 0.1627, 0.8373, 0], ["Se", "1a", 0, 0, 0.1936], ["I", "3d", 0.4986, 0.5014, 0.2432], ["I", "3d", 0.8353, 0.1647, 0.7496], ["Br", "1b", "1/3", "2/3", 0.7872]], "relaxed_in": "r²SCAN+U+rVV10 (U = 1 eV on Cr)", "starting_structure": "a calculated one, made by putting other elements into a structure from the Materials Project or the Crystallography Open Database and relaxing it with the learned potential PET-OMat"}, "values": {"refractive_index_at_long_wavelengths": 2.64, "electronic_permittivity": 6.98, "refractive_index_at_589_nm": 3.44, "refractive_index_at_589_nm_by_polarisation": {"across c": 3.47, "along c": 3.39}, "birefringence_at_long_wavelengths": 0.147, "birefringence_at_589_nm": 0.077, "abbe_number": null, "onset_of_direct_absorption_at_1_per_μm_eV": 1.72, "onset_above_band_gap_eV": 0.32, "onset_of_direct_absorption_at_10_per_μm_eV": 2.0, "direct_absorption_at_589_nm_per_μm": 22, "efficiency_of_an_ideal_solar_cell_0.5_μm_thick_by_direct_absorption_percent": 22.6}, "ground_state": {"method": "r²SCAN+U+rVV10", "program": "dft", "energy_above_hull_meV_per_atom": 34, "magnetic_order": "ferromagnetic", "kind_of_order_is_decided_in_this_method": false}, "notes_on_the_results": {"notes": ["Every transition is moved up by 0.68 eV, which makes the least direct gap 1.65 eV, as in HSE06. The band gap in HSE06 is 1.41 eV, and without phonons nothing is absorbed between the two.", "The transition across r²SCAN+U+rVV10's least direct gap, at L, is weak: its Kane energy 2|p|²/m is 0.02 eV, as a mean over polarisations (0.03 across c and 0.00 along c). The first transition at that point whose mean Kane energy is 1 eV or more lies 0.90 eV higher.", "Some polarisation reaches 1 per μm at 1.70 eV, and at 1.80 eV all of them do, a spread of 0.10 eV. By axis, it is first reached at 1.70 eV across c and 1.80 eV along c.", "Up to 9 eV, the mean ε₂, smoothed by 0.1 eV, has peaks of 6.4 at 2.2 eV, 5.1 at 3.5 eV and 5.6 at 4.7 eV.", "Light of 589 nm lies above the direct gap, so the index there is the real part of a complex one, which we haven't tested and which can change fast with the wavelength. The mean index doesn't rise from 656 nm to 486, where it is 3.36 and 2.48, so it has no Abbe number.", "Sunlight (AM1.5G) offers 32.5 mA/cm² above the band gap of 1.41 eV, of which a film 500 nm thick on a mirror, with no reflection at its front, absorbs 22.3 by direct transitions. With only the radiative loss of a perfect absorber with that gap, a film's efficiency would be 22.6%.", "The remaining notes are on the crystal's structure and ground state.", "The magnetic order is undecided, since the lowest states are too close to rank with confidence.", "The gap depends on the order: in r²SCAN+U+rVV10 and on the same k-points, another state, with opposed spins and no net moment, has a gap that is 0.19 eV wider."]}, "run_times": {"this_property": ["HSE06 single point with band energies (11 atoms, 36 k-points, bands at 2 k-points, spin-polarised): 96 s on 16 vCPUs (Intel Xeon).", "r²SCAN+U+rVV10 single point with independent-particle optics (11 atoms, 150 k-points, 163 bands, k·p interpolation between the k-points, spin-polarised): 74 s on 16 vCPUs (Intel Xeon).", "r²SCAN+U+rVV10 single point with independent-particle optics (11 atoms, 150 k-points, 1 k-point for the optics, 33 empty bands, spin-polarised): 80 s on 16 vCPUs (Intel Xeon).", "Together these used 67 vCPU-minutes."]}}